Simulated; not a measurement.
{"formula": "NaSr3CoO6", "space_group": "R-3c", "property": "relaxed structure and formation energy", "method": {"name": "r²SCAN+U (U = 2.3 eV on Co)", "program": "dft", "known_error": "On oxides and halides with a U in our tests, it missed measured formation enthalpies by 0.03 eV per atom and volumes by 1% on average. Its competing phases and elements may have used any of our builds. Put on one zero, their energies agreed within 0.13 meV per atom in nine of ten, but about one magnetic run in fifty ended in another state."}, "notes": ["A learned potential took the relaxation's first steps, and DFT finished it. No distortion of lower symmetry was looked for, except any that an order of spins or orbitals brings, so the crystal may be unstable against one.", "The hull is built from a list of measured and predicted phases of these elements, in the same method. Most of those were relaxed by a learned potential and then loosely by DFT, which in a few left the potential's cell as it was.", "The energies of the metals with a U, and of O₂, F₂ and Cl₂, each have a shift that is fitted to measured formation enthalpies.", "The formation energy is relative to bcc Na, fcc Sr (ferromagnetic in r²SCAN, unlike the real metal; the moments lower that metal by about 8 meV per Sr atom), Co's fitted energy and O₂'s fitted energy.", "Our list of phases has no other structure of this formula, so none was compared.", "In our tests on oxides, the gap in r²SCAN with a U missed measured ones by 0.5 eV on average, and was about as often too wide as too narrow.", "r²SCAN+U can choose the wrong magnetic order, or give one to a crystal that really has none."], "caution": "Some of these results are doubtful; see the notes after them.", "values": {"formation_energy_eV_per_atom": -2.252, "energy_above_hull_meV_per_atom": 13, "band_gap_eV": 0.96, "gap_is_direct": false, "least_direct_gap_eV": 1.06, "density_g_per_cm3": 4.97, "volume_Å3_per_atom": 13.39, "magnetic_order": "antiferromagnetic", "kind_of_order_is_decided_in_this_method": true, "net_moment_μB_per_formula_unit": 0.0, "dimensions_of_bonding": 3, "is_polar": false, "nearest_neighbours_Å": {"Co–O": 1.9, "Na–O": 2.34, "Sr–O": 2.53}, "neighbours": {"Na": "6 O at 2.34 Å [distorted NaO₆ trigonal prism]", "Sr": "8 O at 2.53 to 2.69 Å", "Co": "6 O at 1.90 Å [CoO₆ octahedron]", "O": "1 Co at 1.90 Å, 1 Na at 2.34 Å and 4 Sr at 2.53 to 2.69 Å"}, "shortest_distances_of_other_pairs_Å": {"Na–Co": 2.85, "Sr–Co": 3.18, "Na–Sr": 3.42, "Sr–Sr": 3.58}, "lowest_mixture_of_other_formulas": [{"formula": "SrO", "space_group": "Fm-3m", "share_of_atoms": 0.364, "formation_energy_eV_per_atom": -3.05, "structure_is_from": "the Materials Project"}, {"formula": "NaCoO2", "space_group": "R-3m", "share_of_atoms": 0.364, "formation_energy_eV_per_atom": -1.532, "structure_is_from": "the Materials Project"}, {"formula": "SrO2", "space_group": "C2/c", "share_of_atoms": 0.273, "formation_energy_eV_per_atom": -2.196, "structure_is_from": "OQMD"}], "energy_above_that_mixture_meV_per_atom": 13}, "structure": {"cell": {"a": 9.465, "c": 11.395}, "sites": [["Na", "6a", 0, 0, 0.25], ["Sr", "18e", 0.3608, 0, 0.25], ["Co", "6b", 0, 0, 0], ["O", "36f", 0.0207, 0.1727, 0.4037]], "relaxed_in": "r²SCAN+U (U = 2.3 eV on Co)", "before_relaxation": {"source": "a guess, made by putting other elements into another crystal's structure, and relaxing or resizing it with learned potentials", "space_group": "R-3c", "cell": {"a": 9.426, "c": 11.411}, "sites": [["Na", "6a", 0, 0, 0.25], ["Sr", "18e", 0.3607, 0, 0.25], ["Co", "6b", 0, 0, 0], ["O", "36f", 0.019, 0.1715, 0.4034]]}}, "notes_on_the_results": {"notes": ["Through its 6 O, Na shares faces with 2 Co, edges with 9 Sr, and corners with 6 Sr. Through its 8 O, Sr shares faces with 4 Sr and 2 Co, edges with 3 Na and 4 Sr, and corners with 2 Na, 4 Sr and 2 Co. Through its 6 O, Co shares faces with 2 Na and 6 Sr, and corners with 6 Sr.", "The SrO₂ in the mixture lies 9 meV per atom below a measured form, which is in space group I4/mmm (COD 1010114).", "The relaxed crystal is itself among the listed phases, one built by analogy with a form of NaSr₃RuO₆.", "Occupations of the d shells' natural orbitals, out of 1 for each spin, with U = 2.3 eV on Co: Co, majority 1.00 × 3, 0.69 × 2 and minority 1.00, 0.53 × 2, 0.27 × 2.", "The electrons with a U may settle in several states, and this is the lowest that a search found in this cell.", "The band gap is indirect, from the zone-boundary point k = (0.5, 0.5, 0) to Γ. The least direct gap lies at the zone-boundary point k = (0.5, 0.5, 0). Here k is in the reciprocal axes of the conventional cell."]}, "run_times": {"relaxation_and_ground_state": ["The learned potential PET-OMat, first guess at the structure, which DFT may not use (22 atoms): 8 s on 4 vCPUs (AMD EPYC).", "r²SCAN+U single point (22 atoms, 32 k-points, spin-polarised): 85 s on 4 vCPUs (Intel Xeon).", "r²SCAN+U search for the lowest filling of the orbitals, 3 runs (22 atoms, 3×3×3 k-mesh, spin-polarised, light settings): 32 s to 33 min each on 4 vCPUs (Intel Xeon), summing to 37 min.", "r²SCAN+U single point, 18 runs (22 atoms): from 19 s (54 k-points, light settings) to 3.3 min (32 k-points, spin-polarised) on 4 vCPUs (Intel Xeon), summing to 19 min.", "r²SCAN+U single point, 11 runs (spin-polarised): from 14 s (22 atoms, 80 k-points, light settings) to 54 s (44 atoms, 40 k-points, light settings) on 16 vCPUs, summing to 4.8 min.", "r²SCAN+U relaxation (22 atoms, 54 k-points, spin-polarised, 5 steps): 26 s on 16 vCPUs (Intel Xeon).", "r²SCAN+U single point with band energies, 2 runs (22 atoms, 128 k-points, spin-polarised): 26 s (bands at 12 k-points) and 33 s (bands at 100 k-points) on 16 vCPUs.", "Together these used 5.5 vCPU-hours."]}}